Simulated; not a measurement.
{"series": "A free film of α-PbO₂-type (Pbcn) GeO2 with (110) faces, at its crystal's own lattice, bare", "what_changes": "the thickness", "about": "These values are gathered from the members' own records, and the series may have further members that aren't given here. A pair of members is compared in the methods that have both. The methods disagree on it if two put it in opposite orders, each by more than any stated margin, and it's otherwise too close to tell if one is within that margin. Signs are counted likewise. A percentage is null where the mean size is within the margin. Agreement between methods doesn't show that they're right.", "quantities": [{"quantity": "the mean surface energy of its two faces, in J/m²", "methods_and_checks": ["Single points, in VASP unless another code is named, on r²SCAN+rVV10 structures that the learned potential PET-MAD searched, at 0 K with static nuclei. One-shot HSE06 is HSE06's energy and levels on r²SCAN+rVV10's orbitals, without self-consistency. r²SCAN+rVV10's bare surface energies, as means over Wulff shapes, against 17 measured on oxides, nearly all by calorimetry on powders: 28% off on average (our mark is 25%), and 7 are too large in size; the changes between them are 79% off (mark 50%), and 37 of 49 go the right way. This missed our marks. The measurements disagree too: monoclinic ZrO2 has 3.45 J/m² by its heat of solution (Radha et al., 2009), and 1.93 by that of adsorbing water (Drazin and Castro, 2015). r²SCAN+rVV10's shifts of the outer atoms, against 18 from diffraction on TiO2, Al2O3, MgO and ZnO: 64% off on average (our mark is 40%), and 12 are too large in size; 16 of 18 have the right sign. This missed our marks. A search with twice the effort, from another seed, found a lower form, by over 0.02 J/m², in 0 of 40 bare films that keep their phase. The largest gain was 0.00 J/m², or 0% of their mean surface energy. The records give the forms so found, but a film with no such start may have missed as much."], "members": [{"member": "2 layers", "r²SCAN+rVV10": 1.568, "r²SCAN": 1.315, "PBEsol": 1.17, "LDA": 1.406, "one-shot HSE06": 1.156, "HSE06": 1.151}, {"member": "3 layers", "r²SCAN+rVV10": 1.688, "r²SCAN": 1.428, "PBEsol": 1.281, "LDA": 1.519, "one-shot HSE06": 1.277}, {"member": "4 layers", "r²SCAN+rVV10": 1.705, "r²SCAN": 1.441, "PBEsol": 1.295, "LDA": 1.534, "one-shot HSE06": 1.293}, {"member": "5 layers", "r²SCAN+rVV10": 1.708, "r²SCAN": 1.443, "PBEsol": 1.297, "LDA": 1.537, "one-shot HSE06": 1.296}, {"member": "8 layers", "r²SCAN+rVV10": 1.707, "r²SCAN": 1.442, "PBEsol": 1.297, "LDA": 1.535, "one-shot HSE06": 1.296}], "agreement": {"margin": 0.02, "all methods": {"on_each_member's_sign": {"agree": 5, "disagree": 0}, "on_each_pair's_order": {"agree": 4, "disagree": 0, "too_close_to_tell": 6}}, "r²SCAN against r²SCAN+rVV10": {"on_each_member's_sign": {"agree": 5, "disagree": 0}, "on_each_pair's_order": {"agree": 4, "disagree": 0, "too_close_to_tell": 6}, "mean_difference": -0.261, "mean_absolute_difference_as_percent_of_the_mean_size": 15.6, "mean_absolute_difference_in_changes_between_members_as_percent_of_their_mean_size": 9.7}, "PBEsol against r²SCAN+rVV10": {"on_each_member's_sign": {"agree": 5, "disagree": 0}, "on_each_pair's_order": {"agree": 4, "disagree": 0, "too_close_to_tell": 6}, "mean_difference": -0.407, "mean_absolute_difference_as_percent_of_the_mean_size": 24.3, "mean_absolute_difference_in_changes_between_members_as_percent_of_their_mean_size": 9.7}, "LDA against r²SCAN+rVV10": {"on_each_member's_sign": {"agree": 5, "disagree": 0}, "on_each_pair's_order": {"agree": 4, "disagree": 0, "too_close_to_tell": 6}, "mean_difference": -0.169, "mean_absolute_difference_as_percent_of_the_mean_size": 10.1, "mean_absolute_difference_in_changes_between_members_as_percent_of_their_mean_size": 7.4}, "one-shot HSE06 against r²SCAN+rVV10": {"on_each_member's_sign": {"agree": 5, "disagree": 0}, "on_each_pair's_order": {"agree": 4, "disagree": 0, "too_close_to_tell": 6}, "mean_difference": -0.412, "mean_absolute_difference_as_percent_of_the_mean_size": 24.6, "mean_absolute_difference_in_changes_between_members_as_percent_of_their_mean_size": 1.0}}}, {"quantity": "the film's energy over the compound's usual crystal, in meV per cation", "methods_and_checks": ["Single points, in VASP unless another code is named, on r²SCAN+rVV10 structures that the learned potential PET-MAD searched, at 0 K with static nuclei. One-shot HSE06 is HSE06's energy and levels on r²SCAN+rVV10's orbitals, without self-consistency. r²SCAN+rVV10's bare surface energies, as means over Wulff shapes, against 17 measured on oxides, nearly all by calorimetry on powders: 28% off on average (our mark is 25%), and 7 are too large in size; the changes between them are 79% off (mark 50%), and 37 of 49 go the right way. This missed our marks. The measurements disagree too: monoclinic ZrO2 has 3.45 J/m² by its heat of solution (Radha et al., 2009), and 1.93 by that of adsorbing water (Drazin and Castro, 2015). r²SCAN+rVV10's shifts of the outer atoms, against 18 from diffraction on TiO2, Al2O3, MgO and ZnO: 64% off on average (our mark is 40%), and 12 are too large in size; 16 of 18 have the right sign. This missed our marks. A search with twice the effort, from another seed, found a lower form, by over 0.02 J/m², in 0 of 40 bare films that keep their phase. The largest gain was 0.00 J/m², or 0% of their mean surface energy. The records give the forms so found, but a film with no such start may have missed as much."], "members": [{"member": "2 layers", "r²SCAN+rVV10": 899.4, "r²SCAN": 779.6, "PBEsol": 694.8, "LDA": 808.0, "one-shot HSE06": 704.4, "HSE06": 701.7}, {"member": "3 layers", "r²SCAN+rVV10": 673.6, "r²SCAN": 594.2, "PBEsol": 533.5, "LDA": 607.7, "one-shot HSE06": 549.0}, {"member": "4 layers", "r²SCAN+rVV10": 534.3, "r²SCAN": 476.3, "PBEsol": 428.3, "LDA": 482.5, "one-shot HSE06": 444.8}, {"member": "5 layers", "r²SCAN+rVV10": 448.0, "r²SCAN": 403.2, "PBEsol": 362.7, "LDA": 404.9, "one-shot HSE06": 379.4}, {"member": "8 layers", "r²SCAN+rVV10": 317.3, "r²SCAN": 292.6, "PBEsol": 263.4, "LDA": 287.1, "one-shot HSE06": 280.2}], "agreement": {"margin": 3.0, "all methods": {"on_each_member's_sign": {"agree": 5, "disagree": 0}, "on_each_pair's_order": {"agree": 10, "disagree": 0}}, "r²SCAN against r²SCAN+rVV10": {"on_each_member's_sign": {"agree": 5, "disagree": 0}, "on_each_pair's_order": {"agree": 10, "disagree": 0}, "mean_difference": -65.3, "mean_absolute_difference_as_percent_of_the_mean_size": 11.4, "mean_absolute_difference_in_changes_between_members_as_percent_of_their_mean_size": 16.2}, "PBEsol against r²SCAN+rVV10": {"on_each_member's_sign": {"agree": 5, "disagree": 0}, "on_each_pair's_order": {"agree": 10, "disagree": 0}, "mean_difference": -118.0, "mean_absolute_difference_as_percent_of_the_mean_size": 20.5, "mean_absolute_difference_in_changes_between_members_as_percent_of_their_mean_size": 25.6}, "LDA against r²SCAN+rVV10": {"on_each_member's_sign": {"agree": 5, "disagree": 0}, "on_each_pair's_order": {"agree": 10, "disagree": 0}, "mean_difference": -56.5, "mean_absolute_difference_as_percent_of_the_mean_size": 9.8, "mean_absolute_difference_in_changes_between_members_as_percent_of_their_mean_size": 10.4}, "one-shot HSE06 against r²SCAN+rVV10": {"on_each_member's_sign": {"agree": 5, "disagree": 0}, "on_each_pair's_order": {"agree": 10, "disagree": 0}, "mean_difference": -103.0, "mean_absolute_difference_as_percent_of_the_mean_size": 17.9, "mean_absolute_difference_in_changes_between_members_as_percent_of_their_mean_size": 26.8}}}, {"quantity": "the film's gap, in eV", "methods_and_checks": ["Single points, in VASP unless another code is named, on r²SCAN+rVV10 structures that the learned potential PET-MAD searched, at 0 K with static nuclei. One-shot HSE06 is HSE06's energy and levels on r²SCAN+rVV10's orbitals, without self-consistency. The crystals' ionisation energies in HSE06, one-shot or self-consistent, against 9 from photoemission on oxides and GaN: 7% off on average (our mark is 10%), and 3 are too large in size; the changes between them are 71% off (mark 50%), and 24 of 27 go the right way. This missed our marks. A search with twice the effort, from another seed, found a lower form, by over 0.02 J/m², in 0 of 40 bare films that keep their phase. The largest gain was 0.00 J/m², or 0% of their mean surface energy. The records give the forms so found, but a film with no such start may have missed as much. One-shot gaps are wider than self-consistent ones by 10% in TiO2, 32% in CeO2, and within 5% of them in our other compounds that had both."], "members": [{"member": "2 layers", "r²SCAN+rVV10": 2.69, "one-shot HSE06": 3.91, "HSE06": 3.92}, {"member": "3 layers", "r²SCAN+rVV10": 2.42, "one-shot HSE06": 3.64}, {"member": "4 layers", "r²SCAN+rVV10": 2.41, "one-shot HSE06": 3.63}, {"member": "5 layers", "r²SCAN+rVV10": 2.41, "one-shot HSE06": 3.63}, {"member": "8 layers", "r²SCAN+rVV10": 2.42, "one-shot HSE06": 3.64}], "agreement": {"margin": 0.05, "all methods": {"on_each_member's_sign": {"agree": 5, "disagree": 0}, "on_each_pair's_order": {"agree": 4, "disagree": 0, "too_close_to_tell": 6}}, "one-shot HSE06 against r²SCAN+rVV10": {"on_each_member's_sign": {"agree": 5, "disagree": 0}, "on_each_pair's_order": {"agree": 4, "disagree": 0, "too_close_to_tell": 6}, "mean_difference": 1.22, "mean_absolute_difference_as_percent_of_the_mean_size": 49.4, "mean_absolute_difference_in_changes_between_members_as_percent_of_their_mean_size": 0.0}}}, {"quantity": "the crystal's ionisation energy through the film's faces, as their mean, in eV", "methods_and_checks": ["Single points, in VASP unless another code is named, on r²SCAN+rVV10 structures that the learned potential PET-MAD searched, at 0 K with static nuclei. One-shot HSE06 is HSE06's energy and levels on r²SCAN+rVV10's orbitals, without self-consistency. The crystals' ionisation energies in HSE06, one-shot or self-consistent, against 9 from photoemission on oxides and GaN: 7% off on average (our mark is 10%), and 3 are too large in size; the changes between them are 71% off (mark 50%), and 24 of 27 go the right way. This missed our marks. A search with twice the effort, from another seed, found a lower form, by over 0.02 J/m², in 0 of 40 bare films that keep their phase. The largest gain was 0.00 J/m², or 0% of their mean surface energy. The records give the forms so found, but a film with no such start may have missed as much. One-shot gaps are wider than self-consistent ones by 10% in TiO2, 32% in CeO2, and within 5% of them in our other compounds that had both."], "members": [{"member": "2 layers", "r²SCAN+rVV10": 8.32, "one-shot HSE06": 9.14, "HSE06": 9.13}, {"member": "3 layers", "r²SCAN+rVV10": 8.28, "one-shot HSE06": 9.11}, {"member": "4 layers", "r²SCAN+rVV10": 8.3, "one-shot HSE06": 9.15}, {"member": "5 layers", "r²SCAN+rVV10": 8.33, "one-shot HSE06": 9.17}, {"member": "8 layers", "r²SCAN+rVV10": 8.31, "one-shot HSE06": 9.15}], "agreement": {"margin": 0.05, "all methods": {"on_each_member's_sign": {"agree": 5, "disagree": 0}, "on_each_pair's_order": {"agree": 0, "disagree": 0, "too_close_to_tell": 10}}, "one-shot HSE06 against r²SCAN+rVV10": {"on_each_member's_sign": {"agree": 5, "disagree": 0}, "on_each_pair's_order": {"agree": 0, "disagree": 0, "too_close_to_tell": 10}, "mean_difference": 0.836, "mean_absolute_difference_as_percent_of_the_mean_size": 10.1, "mean_absolute_difference_in_changes_between_members_as_percent_of_their_mean_size": null}}}, {"quantity": "the mean surface stress, in N/m", "methods_and_checks": ["Single points, in VASP unless another code is named, on r²SCAN+rVV10 structures that the learned potential PET-MAD searched, at 0 K with static nuclei. One-shot HSE06 is HSE06's energy and levels on r²SCAN+rVV10's orbitals, without self-consistency. It hasn't been checked against measurements. A search with twice the effort, from another seed, found a lower form, by over 0.02 J/m², in 0 of 40 bare films that keep their phase. The largest gain was 0.00 J/m², or 0% of their mean surface energy. The records give the forms so found, but a film with no such start may have missed as much."], "members": [{"member": "2 layers", "r²SCAN+rVV10": -2.26}, {"member": "3 layers", "r²SCAN+rVV10": -2.19}, {"member": "4 layers", "r²SCAN+rVV10": -2.44}, {"member": "5 layers", "r²SCAN+rVV10": -2.46}, {"member": "8 layers", "r²SCAN+rVV10": -2.77}]}]}